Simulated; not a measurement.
{"material": "amorphous SiO₂/largely crystalline HfO₂ with an oxide layer of 50% Ag and 50% Sn", "family": "dipole layers between amorphous silica and largely crystalline hafnia", "design": {"dopant": "Ag", "codopant": "Sn", "share": 50}, "added_cations_1e14_per_cm2": {"Ag": 3.63, "Sn": 3.63}, "method": "Learned potentials made this structure. NEP89 quenched the two films, and PET-MAD relaxed them, and then, with every mass set to 25 u, melted the middle of the stack at 5000 K, held it at 3200 K for 4.5 ps, cooled it to 1400 K in 9 ps and then to 100 K, and relaxed it. r²SCAN at 500 eV (PAW, Γ point, dipole correction) then relaxed it for up to 12 steps, towards 0.12 eV/Å. Atoms tagged 0 stayed where the potentials put them, and those tagged 2 moved as one body. The undoped stacks' and crystalline oxides' values were calculated beforehand in the DFT code, with the same PAW files. A threshold shift is the vacuum step of a blank, which is the same stack with a layer of HfO₂, less this stack's.", "check_against_measurements": "This method missed its check: for six elements, differences between mean shifts were 0.32 V off, where 0.25 was allowed and predicting no change gives 0.44. That supports a large change's direction, and not its size. The other quantities are unchecked. No measured shift was compared for Ag. No measured shift was compared for Sn.", "limits": "There is no silicon channel, gate metal or fixed charge, and the layer was put at the interface by hand. The potentials have no explicit long-range electrostatics. PET-MAD's energies favour large dipoles more than r²SCAN's do, so it probably exaggerates differences between layers. The slab's free faces can set its gap. The melt's height is fixed by an assumed volume for each oxide, which the added thickness mostly repeats.", "note": "This is one small glass. Its step scatters from glass to glass by 0.6 to 1.2 V, depending on the layer, so only the mean of many is a prediction. A state's shares are as the DFT code divides it among the atoms, and another division would give other shares.", "zero_of_the_shifts": "The blank only adds HfO₂ to HfO₂, which should shift nothing, yet its vacuum step lies 0.26 ± 0.05 V from that of the stack with no layer, for an unknown cause. So the zero of these shifts is unsure by about that much, and those from the blank were mostly more negative than the measured ones.", "threshold_shift_of_all_cells_V": {"mean": -0.548, "standard_error": 0.089, "cells": 108, "mean_from_the_stack_with_no_layer": -0.274}, "r2SCAN": {"vacuum_step_hafnia_less_silica_eV": -1.758, "slab_gap_eV": 2.249, "highest_filled_state_shares": {"O": 0.38, "Si": 0.0, "Hf": 0.04, "Sn": 0.0, "Ag": 0.58}, "lowest_empty_state_shares": {"O": 0.49, "Si": 0.01, "Hf": 0.05, "Sn": 0.16, "Ag": 0.29}, "threshold_shift_V": 0.098, "largest_force_left_eV_per_angstrom": 0.113, "dopants": {"Ag": {"effective_coordination_number": 3.43, "oxygen_bond_angstrom": 2.377, "share_of_its_oxygens_on_Si": 0.13, "share_of_its_oxygens_on_Hf": 0.87}, "Sn": {"effective_coordination_number": 4.98, "oxygen_bond_angstrom": 2.016, "share_of_its_oxygens_on_Si": 0.29, "share_of_its_oxygens_on_Hf": 0.65}}, "Si_O_Si_bridges": 45, "oxygens_on_one_Si": 6, "O_O_bonds": 0}, "structure_from_the_learned_potentials": {"cell_angstrom": [10.5, 10.5, 29.0], "elements": "O O O O O O Si O O O O Si O Si O O O O O O Si Si O O O Si O O Si Si O O Si O O O Si Si O O O Si O Si O Si O O O O O Si Si Si O O Si Si O Si O Si O Si O O O Si O O O Si O Hf Hf O O Hf O Hf Hf O O Hf O O Hf O O O O O Hf Hf Hf O O O O O O Hf O Hf O O O Hf O Hf O Hf Hf Hf O O Hf O O O O O O Hf O O O O O O O O Hf O O O Hf Hf O O Hf Hf O O Sn O Ag O Sn O Sn Sn O O Ag O Ag Ag O O O O", "tags": "011100101001001010101011100101000010110010110100011001110010010011011101122211221122222221111111222122221222111221111121211112221121122121222111111111111111111111", "positions_angstrom": [[5.513, 0.102, 5.617], [9.569, 0.712, 9.929], [10.162, 5.384, 11.929], [6.343, 7.571, 10.53], [1.048, 9.253, 6.381], [4.401, 6.578, 8.506], [4.363, 3.508, 9.724], [0.268, 1.223, 5.576], [6.357, 8.581, 13.089], [9.171, 1.807, 7.562], [7.974, 6.078, 5.448], [5.122, 0.865, 11.292], [6.774, 4.021, 6.426], [9.333, 6.546, 8.19], [8.026, 9.572, 11.265], [2.059, 8.61, 8.695], [8.337, 7.168, 12.172], [5.366, 3.629, 8.508], [9.309, 6.554, 9.782], [2.837, 3.448, 9.068], [5.092, 7.712, 9.478], [8.251, 4.642, 6.227], [4.913, 4.643, 10.729], [7.584, 4.955, 11.063], [8.224, 1.691, 12.046], [6.03, 10.327, 8.632], [4.247, 4.987, 6.464], [6.124, 0.226, 10.178], [10.263, 1.562, 8.715], [2.265, 8.23, 10.273], [8.074, 7.434, 7.635], [4.642, 2.486, 6.209], [9.298, 1.867, 5.942], [9.106, 3.44, 5.505], [10.078, 10.469, 12.494], [2.879, 0.58, 6.116], [7.229, 8.258, 11.713], [1.28, 5.645, 11.814], [4.71, 0.629, 8.091], [7.489, 8.835, 5.521], [3.854, 10.477, 11.616], [4.408, 0.924, 6.501], [1.591, 6.814, 10.704], [2.286, 0.294, 11.821], [7.22, 0.104, 7.578], [7.047, 2.022, 13.131], [5.75, 8.758, 8.394], [9.016, 5.047, 7.616], [2.831, 7.26, 6.56], [1.858, 1.594, 10.93], [1.658, 9.414, 11.198], [1.318, 0.357, 6.497], [1.547, 7.996, 7.287], [1.683, 3.035, 10.188], [1.91, 6.01, 13.23], [1.804, 4.196, 11.296], [7.268, 7.373, 6.202], [4.265, 6.544, 6.884], [5.53, 5.915, 12.643], [5.257, 3.793, 6.895], [1.049, 0.831, 8.034], [6.137, 4.72, 11.798], [5.643, 7.14, 6.241], [7.098, 10.354, 5.966], [4.592, 2.22, 10.651], [3.877, 8.14, 10.444], [0.276, 7.023, 7.57], [8.983, 0.384, 11.411], [7.361, 1.792, 14.702], [0.286, 2.958, 9.377], [8.124, 0.929, 5.304], [8.846, 5.958, 11.213], [7.77, 10.432, 17.661], [0.451, 1.988, 23.265], [0.452, 7.243, 23.263], [5.704, 3.141, 23.687], [10.176, 1.967, 17.672], [7.572, 0.877, 19.498], [9.205, 8.392, 23.688], [9.202, 9.828, 22.159], [0.333, 0.887, 19.481], [9.166, 10.134, 19.944], [2.196, 8.39, 23.689], [7.451, 7.244, 23.268], [7.451, 0.739, 21.679], [3.951, 0.738, 21.677], [2.202, 4.577, 22.166], [5.702, 8.392, 23.696], [9.202, 5.95, 23.637], [5.523, 7.242, 19.052], [2.021, 1.965, 19.486], [0.127, 5.585, 15.354], [1.835, 7.11, 14.938], [1.974, 8.612, 18.284], [9.198, 8.906, 17.862], [8.044, 7.949, 19.128], [7.455, 3.465, 21.872], [3.952, 5.99, 21.681], [0.455, 5.981, 21.684], [0.544, 4.463, 18.066], [0.453, 3.456, 21.874], [3.951, 7.241, 23.268], [5.699, 0.701, 23.633], [2.2, 9.826, 22.158], [2.106, 9.984, 20.042], [0.451, 8.705, 21.865], [2.204, 5.948, 23.638], [5.703, 4.581, 22.162], [2.162, 7.276, 16.882], [3.786, 0.662, 19.465], [10.358, 2.006, 14.858], [5.701, 9.829, 22.164], [9.205, 4.579, 22.166], [7.251, 6.269, 19.578], [3.908, 4.969, 17.89], [7.879, 5.321, 17.875], [2.659, 3.464, 18.248], [5.72, 0.051, 19.928], [2.2, 3.138, 23.695], [0.967, 8.771, 14.644], [3.952, 3.464, 21.877], [9.175, 2.206, 19.97], [8.859, 7.692, 16.348], [4.085, 6.013, 19.556], [7.478, 2.393, 17.993], [9.2, 0.698, 23.632], [3.952, 8.712, 21.879], [0.451, 0.731, 21.68], [3.538, 9.936, 17.821], [9.25, 5.056, 20.017], [7.45, 5.991, 21.684], [8.976, 3.718, 16.266], [8.536, 5.832, 16.017], [9.202, 3.14, 23.692], [5.7, 5.95, 23.636], [0.106, 7.554, 18.636], [7.452, 1.995, 23.261], [0.672, 5.94, 19.573], [7.451, 8.712, 21.877], [2.2, 0.696, 23.63], [3.95, 1.991, 23.262], [9.11, 3.607, 18.5], [2.413, 7.208, 19.673], [2.092, 0.584, 13.42], [8.621, 1.55, 16.255], [2.301, 4.675, 20.014], [7.758, 9.292, 14.56], [3.797, 7.626, 14.768], [0.344, 0.1, 14.273], [0.489, 9.997, 17.953], [0.477, 3.659, 15.82], [5.488, 7.074, 14.128], [9.343, 10.254, 15.64], [6.442, 3.492, 12.821], [5.78, 9.066, 17.75], [6.807, 6.109, 15.196], [5.795, 3.803, 17.392], [3.032, 0.818, 16.042], [5.736, 4.851, 20.096], [2.264, 3.022, 16.298], [4.258, 2.225, 18.357], [5.856, 0.999, 12.718]]}, "structure_after_r2SCAN": {"cell_angstrom": [10.5, 10.5, 29.0], "elements": "O O O O O O Si O O O O Si O Si O O O O O O Si Si O O O Si O O Si Si O O Si O O O Si Si O O O Si O Si O Si O O O O O Si Si Si O O Si Si O Si O Si O Si O O O Si O O O Si O Hf Hf O O Hf O Hf Hf O O Hf O O Hf O O O O O Hf Hf Hf O O O O O O Hf O Hf O O O Hf O Hf O Hf Hf Hf O O Hf O O O O O O Hf O O O O O O O O Hf O O O Hf Hf O O Hf Hf O O Sn O Ag O Sn O Sn Sn O O Ag O Ag Ag O O O O", "tags": "011100101001001010101011100101000010110010110100011001110010010011011101122211221122222221111111222122221222111221111121211112221121122121222111111111111111111111", "positions_angstrom": [[5.513, 0.102, 5.617], [9.538, 0.717, 9.882], [10.159, 5.412, 11.935], [6.367, 7.594, 10.515], [1.048, 9.253, 6.381], [4.401, 6.578, 8.506], [4.357, 3.541, 9.718], [0.268, 1.223, 5.576], [6.371, 8.7, 13.016], [9.171, 1.807, 7.562], [7.974, 6.078, 5.448], [5.133, 0.893, 11.26], [6.774, 4.021, 6.426], [9.333, 6.546, 8.19], [8.087, 9.597, 11.258], [2.059, 8.61, 8.695], [8.338, 7.199, 12.18], [5.366, 3.629, 8.508], [9.304, 6.581, 9.783], [2.837, 3.448, 9.068], [5.097, 7.71, 9.476], [8.251, 4.642, 6.227], [4.877, 4.719, 10.694], [7.568, 5.006, 11.058], [8.164, 1.749, 11.96], [6.03, 10.327, 8.632], [4.247, 4.987, 6.464], [6.155, 0.247, 10.172], [10.263, 1.562, 8.715], [2.27, 8.22, 10.265], [8.074, 7.434, 7.635], [4.642, 2.486, 6.209], [9.298, 1.867, 5.942], [9.106, 3.44, 5.505], [10.132, 10.663, 12.405], [2.879, 0.58, 6.116], [7.254, 8.303, 11.681], [1.283, 5.658, 11.785], [4.71, 0.629, 8.091], [7.489, 8.835, 5.521], [3.87, 10.486, 11.528], [4.408, 0.924, 6.501], [1.575, 6.805, 10.649], [2.309, 0.31, 11.753], [7.22, 0.104, 7.578], [7.004, 2.108, 13.046], [5.75, 8.758, 8.394], [9.016, 5.047, 7.616], [2.831, 7.26, 6.56], [1.863, 1.584, 10.851], [1.676, 9.405, 11.204], [1.318, 0.357, 6.497], [1.547, 7.996, 7.287], [1.673, 3.042, 10.165], [1.959, 6.064, 13.167], [1.777, 4.19, 11.29], [7.268, 7.373, 6.202], [4.265, 6.544, 6.884], [5.526, 5.988, 12.638], [5.257, 3.793, 6.895], [1.049, 0.831, 8.034], [6.099, 4.804, 11.761], [5.643, 7.14, 6.241], [7.098, 10.354, 5.966], [4.62, 2.271, 10.657], [3.883, 8.115, 10.455], [0.276, 7.023, 7.57], [8.971, 0.454, 11.365], [7.345, 1.953, 14.615], [0.272, 2.97, 9.364], [8.124, 0.929, 5.304], [8.846, 5.989, 11.212], [7.888, 10.917, 17.423], [0.614, 2.524, 22.965], [0.615, 7.779, 22.963], [5.867, 3.677, 23.386], [10.299, 2.442, 17.371], [7.717, 1.365, 19.253], [9.368, 8.928, 23.388], [9.365, 10.364, 21.859], [0.505, 1.366, 19.188], [9.335, 10.627, 19.65], [2.359, 8.926, 23.389], [7.614, 7.78, 22.968], [7.614, 1.275, 21.378], [4.114, 1.274, 21.376], [2.364, 5.113, 21.866], [5.865, 8.928, 23.395], [9.365, 6.486, 23.336], [5.642, 7.734, 18.733], [2.176, 2.457, 19.165], [0.145, 5.905, 15.149], [1.777, 7.356, 14.763], [2.116, 9.093, 18.012], [9.345, 9.368, 17.556], [8.103, 8.487, 18.796], [7.618, 4.001, 21.572], [4.114, 6.526, 21.381], [0.618, 6.517, 21.383], [0.651, 4.913, 17.789], [0.616, 3.992, 21.574], [4.114, 7.777, 22.967], [5.862, 1.237, 23.333], [2.363, 10.362, 21.858], [2.253, 10.495, 19.74], [0.614, 9.241, 21.565], [2.367, 6.484, 23.338], [5.866, 5.117, 21.862], [2.16, 7.664, 16.679], [3.944, 1.158, 19.14], [10.402, 2.323, 14.618], [5.864, 10.365, 21.864], [9.368, 5.115, 21.865], [7.388, 6.788, 19.284], [4.03, 5.466, 17.555], [8.015, 5.769, 17.632], [2.808, 3.949, 17.921], [5.865, 0.537, 19.64], [2.362, 3.674, 23.394], [0.858, 8.97, 14.428], [4.115, 4.0, 21.577], [9.359, 2.696, 19.71], [8.974, 8.042, 16.122], [4.23, 6.492, 19.24], [7.582, 2.873, 17.809], [9.363, 1.234, 23.332], [4.115, 9.248, 21.578], [0.614, 1.268, 21.38], [3.683, 10.398, 17.528], [9.402, 5.57, 19.734], [7.613, 6.527, 21.384], [8.993, 4.091, 15.99], [8.573, 6.211, 15.75], [9.365, 3.676, 23.391], [5.863, 6.486, 23.336], [0.214, 8.095, 18.465], [7.615, 2.531, 22.961], [0.824, 6.431, 19.265], [7.614, 9.248, 21.577], [2.363, 1.232, 23.33], [4.113, 2.527, 22.962], [9.23, 4.084, 18.259], [2.567, 7.701, 19.393], [2.171, 0.709, 13.341], [8.679, 1.929, 16.082], [2.46, 5.164, 19.699], [7.748, 9.58, 14.474], [3.711, 7.929, 14.501], [0.385, 0.367, 14.17], [0.651, 10.482, 17.637], [0.509, 3.967, 15.599], [5.396, 7.267, 14.015], [9.403, 10.596, 15.512], [6.367, 3.557, 12.76], [5.936, 9.539, 17.388], [6.732, 6.426, 15.148], [5.93, 4.292, 16.944], [3.118, 1.202, 15.662], [5.888, 5.362, 19.792], [2.349, 3.458, 16.005], [4.406, 2.708, 18.023], [5.832, 1.042, 12.704]]}, "run_times": ["melt and quench of 2 cells with the learned potential PET-MAD, 64 runs (162 atoms): 2,588 to 4,811 s each on 4 vCPUs (AMD EPYC, Intel Xeon).", "r²SCAN relaxation, 127 runs (162 atoms): 123 to 1,212 s each on 16 vCPUs (AMD EPYC, Intel Xeon).", "HSE06 single point, 3 runs (162 atoms): 427 to 565 s each on 16 vCPUs (AMD EPYC)."]}